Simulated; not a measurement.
{"formula": "AgMn2SnSe4", "space_group": "I-42m", "property": "relaxed structure and formation energy", "method": {"name": "r²SCAN+rVV10", "program": "dft"}, "notes": ["A learned potential took the relaxation's first steps, and DFT finished it. No distortion of lower symmetry was looked for, except any that an order of spins or orbitals brings, so the crystal may be unstable against one.", "The values with spin–orbit coupling rest on a further run, with no atom moved and the spins started along c. All the others leave it out.", "The hull is built from a list of measured and predicted phases of these elements, in the same method. Most of those were relaxed by a learned potential and then loosely by DFT, which in a few left the potential's cell as it was.", "In our tests the cohesive energies of 22 transition metals missed by 0.4 eV per atom on average, and a compound carries its elements' errors in proportion.", "The states at the Fermi level are averaged over about 0.1 eV.", "Our list of phases has no other structure of this formula, so none was compared.", "Without a U, r²SCAN+rVV10 can turn an insulating sulfide or selenide with moments into a metal, as r²SCAN did GaV₄S₈ in our tests, though most such metals had no gap in HSE06 either.", "r²SCAN+rVV10 can give a metal moments that are too large, or that the real one lacks, and can choose the wrong order."], "structure": {"cell": {"a": 5.957, "c": 12.112}, "sites": [["Ag", "2a", 0, 0, 0], ["Mn", "4d", 0, 0.5, 0.25], ["Sn", "2b", 0, 0, 0.5], ["Se", "8i", 0.2452, 0.2452, 0.1356]], "relaxed_in": "r²SCAN+rVV10", "before_relaxation": {"source": "a calculated one from the Alexandria database", "space_group": "I-42m", "cell": {"a": 6.005, "c": 12.232}, "sites": [["Ag", "2a", 0, 0, 0], ["Mn", "4d", 0, 0.5, 0.25], ["Sn", "2b", 0, 0, 0.5], ["Se", "8i", 0.2451, 0.2451, 0.1377]]}}, "values": {"formation_energy_eV_per_atom": -0.54, "energy_above_hull_meV_per_atom": 104, "cohesive_energy_eV_per_atom": 3.59, "band_gap_eV": 0.0, "states_at_fermi_level_per_eV_per_atom": 0.03, "unenhanced_sommerfeld_coefficient_mJ_per_K2_per_mol_of_atoms": 0.07, "density_g_per_cm3": 5.04, "volume_Å3_per_atom": 26.86, "magnetic_order": "ferromagnetic", "kind_of_order_is_decided_in_this_method": true, "net_moment_μB_per_formula_unit": 9.01, "formation_energy_with_spin_orbit_eV_per_atom": -0.536, "band_gap_with_spin_orbit_eV": 0.0, "states_at_fermi_level_with_spin_orbit_per_eV_per_atom": 0.03, "dimensions_of_bonding": 3, "is_polar": false, "nearest_neighbours_Å": {"Mn–Se": 2.52, "Ag–Se": 2.64, "Sn–Se": 2.7}, "neighbours": {"Ag": "4 Se at 2.64 Å [AgSe₄ tetrahedron, angles 103 to 113°]", "Mn": "4 Se at 2.52 Å [MnSe₄ tetrahedron]", "Sn": "4 Se at 2.70 Å [SnSe₄ tetrahedron, angles 105 to 112°]", "Se": "2 Mn at 2.52 Å, 1 Ag at 2.64 Å and 1 Sn at 2.70 Å"}, "lowest_mixture_of_other_formulas": [{"formula": "MnSe", "space_group": "P6_3/mmc", "share_of_atoms": 0.5, "formation_energy_eV_per_atom": -0.93, "structure_is_from": "the Materials Project"}, {"formula": "AgSnSe2", "space_group": "R-3m", "share_of_atoms": 0.5, "formation_energy_eV_per_atom": -0.357, "structure_is_from": "the Materials Project"}], "energy_above_that_mixture_meV_per_atom": 104}, "notes_on_the_results": {"notes": ["Through its 4 Se, Ag shares corners with 8 Mn and 4 Sn. Through its 4 Se, Mn shares corners with 4 Ag, 4 Mn (Mn–Se–Mn 113°) and 4 Sn. Through its 4 Se, Sn shares corners with 4 Ag and 8 Mn.", "The formation energy is relative to fcc Ag, antiferromagnetic δ-Mn (lower in r²SCAN+rVV10 than its usual form), grey Sn and trigonal Se.", "It has no gap, as the valence and conduction bands overlap, by at least 0.30 eV.", "With spin–orbit coupling it has no gap, as the valence and conduction bands, of both spins together, overlap by at least 0.22 eV. Without it there is none, as they overlap by at least 0.30 eV. The two overlaps come from different k-points, so a change in them needn't all be the coupling's."], "on_the_method": {"known_error": "On compounds with a large volume per atom in our tests, it missed measured formation enthalpies by 0.06 eV per atom and volumes by 1.7% on average. Its competing phases and elements may have used any of our builds. Put on one zero, their energies agreed within 0.13 meV per atom in nine of ten, but about one magnetic run in fifty ended in another state."}}, "run_times": {"relaxation_and_ground_state": ["The learned potential PET-OMat, first guess at the structure, which DFT may not use (8 atoms): 9 s on 4 vCPUs (AMD EPYC).", "r²SCAN+rVV10 single point, 6 runs (8 atoms, spin-polarised): from 14 s to 22 s (both of those: 147 k-points, light settings) on 4 vCPUs (AMD EPYC), summing to 1.8 min.", "r²SCAN+rVV10 single point, 9 runs (spin-polarised): from 12 s (16 atoms, 72 k-points, light settings) to 51 s (32 atoms, 64 k-points, light settings) on 16 vCPUs (AMD EPYC), summing to 3.3 min.", "r²SCAN+rVV10 relaxation, 3 runs (spin-polarised): from 15 s (8 atoms, 200 k-points, 4 steps) to 36 s (16 atoms, 100 k-points, 5 steps) on 16 vCPUs (AMD EPYC), summing to 85 s.", "r²SCAN+rVV10 single point with band energies, 4 runs (8 atoms, 392 k-points, spin-polarised): from 16 s (bands at 20 k-points) to 43 s (bands at 302 k-points) on 16 vCPUs (AMD EPYC), summing to 1.7 min.", "r²SCAN+rVV10 single point with density of states (8 atoms, 5×5×5 k-mesh, 10×10×10 k-mesh for the density of states, spin-polarised): 16 s on 16 vCPUs (AMD EPYC).", "r²SCAN+rVV10+SOC single point with density of states (8 atoms, 5×5×5 k-mesh, 10×10×10 k-mesh for the density of states): 39 s on 16 vCPUs (AMD EPYC).", "r²SCAN+rVV10+SOC single point with band energies (8 atoms, 5×5×5 k-mesh, bands at 16 k-points): 17 s on 16 vCPUs (AMD EPYC).", "Together these used 2.2 vCPU-hours."]}}